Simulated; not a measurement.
{"formula": "C24H20Br2N2O4", "space_group": "P-1", "property": "refractive index and optical absorption", "method": {"name": "r²SCAN+rVV10 by independent particles, moved to HSE06's gap, without excitons, local fields, phonons or spin–orbit coupling", "program": "dft", "known_error": "In our tests on three crystals of molecules or rare-gas atoms the refractive index was 6 to 9% too high, partly because their relaxed cells are denser than the measured ones."}, "notes": ["Local fields, which are strong in a molecule or a molecular ion, would lower the index most along its bonds, and can halve the birefringence, though they hardly changed a carbonate's.", "The onsets rest on HSE06's gap, which is too narrow in such crystals, and leave out excitons, which lower a real edge and so take back much of that error, or reverse it. In our two tests, that gap lay 0.3 and 0.4 eV above the measured edge of absorption.", "Coordinates of k are in the reciprocal axes of the conventional cell.", "The remaining notes are on the crystal's structure and ground state.", "In a crystal of molecules, the gap in r²SCAN+rVV10 was typically 35 to 45% narrower than by G₀W₀ in our tests."], "values": {"refractive_index_at_long_wavelengths": 1.77, "electronic_permittivity": 3.14, "refractive_index_at_589_nm": 1.81, "refractive_index_at_589_nm_by_polarisation": {"at 32° from c": 1.69, "at 37° from b": 1.78, "at 46° from a": 1.95}, "birefringence_at_long_wavelengths": 0.234, "birefringence_at_589_nm": 0.257, "abbe_number": 28, "onset_of_direct_absorption_at_1_per_μm_eV": 5.08, "onset_above_band_gap_eV": 0.12, "onset_of_direct_absorption_at_10_per_μm_eV": 5.16, "direct_absorption_at_589_nm_per_μm": 0, "efficiency_of_an_ideal_solar_cell_0.5_μm_thick_by_direct_absorption_percent": 0.0}, "structure": {"cell": {"a": 5.595, "b": 7.219, "c": 13.391, "alpha": 94.14, "beta": 99.08, "gamma": 101.85}, "sites": [["C", "2i", 0.0058, 0.0821, 0.3575], ["C", "2i", 0.0808, 0.7791, 0.3945], ["C", "2i", 0.1414, 0.3138, 0.6669], ["C", "2i", 0.1584, 0.9755, 0.4076], ["C", "2i", 0.1888, 0.3988, 0.1675], ["C", "2i", 0.2164, 0.007, 0.705], ["C", "2i", 0.2099, 0.203, 0.1247], ["C", "2i", 0.2784, 0.2557, 0.941], ["C", "2i", 0.2905, 0.2052, 0.7176], ["C", "2i", 0.3464, 0.2194, 0.0383], ["C", "2i", 0.4752, 0.6999, 0.2088], ["C", "2i", 0.493, 0.259, 0.8976], ["H", "2i", 0.0624, 0.2361, 0.3689], ["H", "2i", 0.0236, 0.1156, 0.098], ["H", "2i", 0.0659, 0.3872, 0.224], ["H", "2i", 0.0986, 0.2731, 0.9062], ["H", "2i", 0.1115, 0.4721, 0.1056], ["H", "2i", 0.2, 0.4672, 0.6756], ["H", "2i", 0.3305, 0.0454, 0.4568], ["H", "2i", 0.3027, 0.1337, 0.1844], ["H", "2i", 0.3311, 0.9222, 0.7454], ["H", "2i", 0.318, 0.7558, 0.2286], ["O", "2i", 0.4149, 0.7962, 0.9463], ["O", "2i", 0.4314, 0.5004, 0.2142], ["N", "2i", 0.3219, 0.7719, 0.0371], ["Br", "2i", 0.2871, 0.6318, 0.4635]], "relaxed_in": "r²SCAN+rVV10", "starting_structure": "a measured one from the Crystallography Open Database"}, "ground_state": {"method": "r²SCAN+rVV10", "program": "dft", "energy_above_hull_meV_per_atom": 338, "magnetic_order": "none"}, "notes_on_the_results": {"notes": ["Every transition is moved up by 0.83 eV, which makes the least direct gap 5.08 eV, as in HSE06. The band gap in HSE06 is 4.97 eV, and without phonons nothing is absorbed between the two.", "The transition across r²SCAN+rVV10's least direct gap, at a point near k = (0.38, 0.09, 0), is weak: its Kane energy 2|p|²/m is 0.10 eV, as a mean over polarisations. The first transition at that point whose mean Kane energy is 1 eV or more lies 0.14 eV higher. But absorption is strong just above that gap, so the transition across the least direct gap doesn't describe the edge.", "The polarisations' onsets lie close together: their spread, from where one reaches 1 per μm to where all do, is 0.07 eV.", "Up to 12 eV, the mean ε₂, smoothed by 0.1 eV, has peaks of 4.0 at 5.5 eV, 5.0 at 6.0 eV, 2.0 at 7.4 eV and 2.9 at 11.6 eV."]}, "run_times": {"this_property": ["HSE06 single point with band energies (52 atoms, 12 k-points, bands at 10 k-points): 30 s on 16 vCPUs (AMD EPYC).", "r²SCAN+rVV10 single point with independent-particle optics (52 atoms, 36 k-points, 208 bands, k·p interpolation between the k-points): 43 s on 16 vCPUs (AMD EPYC).", "r²SCAN+rVV10 single point with independent-particle optics (52 atoms, 36 k-points, 1 k-point for the optics, 79 empty bands): 31 s on 16 vCPUs (AMD EPYC).", "Together these used 28 vCPU-minutes."]}}